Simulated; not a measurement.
{"formula": "AgGeNbO5", "space_group": "C2/c", "property": "electronic permittivity and Born charges", "method": {"name": "HSE06 perturbation theory, with the ions held, on the structure from r²SCAN", "program": "dft", "known_error": "In our tests of HSE06 on 19 crystals without moments, the electronic permittivity was typically 2% from the measured one, and at worst 35% too low."}, "notes": ["The indices and the reflectance, at normal incidence, hold well below the gap and above the vibrations, and the polarisability is by Clausius and Mossotti's relation. A single permittivity is a mean over directions, and the single index and the reflectance follow from the mean electronic permittivity. The principal indices are listed lowest first, and the birefringence is their spread.", "Tensors have x along a and y in the plane of a and b, and a Born tensor is that of the atom at its site's listed position, with a row for each direction of the field. An element's sites are numbered in the structure's order.", "The remaining notes are on the crystal's structure and ground state.", "r²SCAN puts Cu's and Ag's filled d levels too high, so such a compound's gap is typically 0.8 to 1.5 eV too narrow, and can close."], "caution": "Some of these results are doubtful; see the notes after them.", "structure": {"cell": {"a": 6.872, "b": 9.044, "c": 7.458, "beta": 114.95}, "sites": [["Ag", "4e", 0, 0.3287, 0.25], ["Ge", "4e", 0, 0.6853, 0.25], ["Nb", "4a", 0, 0, 0], ["O", "4e", 0, 0.0629, 0.25], ["O", "8f", 0.0988, 0.2029, 0.6147], ["O", "8f", 0.1987, 0.4327, 0.9109]], "relaxed_in": "r²SCAN", "starting_structure": "a calculated one from the Alexandria database"}, "values": {"electronic_permittivity": 4.31, "refractive_index": 2.08, "principal_refractive_indices": [2.031, 2.04, 2.154], "birefringence": 0.122, "reflectance_below_the_gap": 0.122, "electronic_polarisability_Å3_per_formula_unit": 13.2, "electronic_permittivity_tensor": [[4.16, 0, -0.13], [0, 4.16, 0], [-0.13, 0, 4.6]], "born_charges_e": [{"site": "Ag", "mean": 1.43, "tensor": [[1.5, 0, 0.21], [0, 1.52, 0], [0.27, 0, 1.27]]}, {"site": "Ge", "mean": 4.04, "tensor": [[3.86, 0, 0.86], [0, 4.51, 0], [-0.21, 0, 3.76]]}, {"site": "Nb", "mean": 7.75, "tensor": [[7.24, 0.28, -1.44], [0.77, 6.58, -0.13], [-0.31, 0.83, 9.45]]}, {"site": "O1", "mean": -3.29, "tensor": [[-2.09, 0, 2.31], [0, -1.63, 0], [2.22, 0, -6.15]]}, {"site": "O2", "mean": -2.41, "tensor": [[-1.78, 0.23, 0.2], [0.04, -3.3, -0.99], [0.18, -1.04, -2.14]]}, {"site": "O3", "mean": -2.56, "tensor": [[-3.47, -0.96, -1.17], [-1.12, -2.19, -0.52], [-1.17, -0.54, -2.03]]}]}, "ground_state": {"method": "r²SCAN", "program": "dft", "energy_above_hull_meV_per_atom": 25, "magnetic_order": "none"}, "notes_on_the_results": {"notes": ["The structure's stability wasn't tested in HSE06. In r²SCAN a vibration at Γ is imaginary, at 144i cm⁻¹."]}, "run_times": {"this_property": ["HSE06 single point (16 atoms, 3×3×3 k-mesh): 16 s on 16 vCPUs (AMD EPYC).", "HSE06 DFPT permittivity and Born charges with their ground state (16 atoms, 3×3×3 k-mesh, further k-points of its own for the field's response): 83 s on 16 vCPUs (AMD EPYC).", "Together these used 26 vCPU-minutes."]}}